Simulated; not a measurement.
{"material": "amorphous C₅₇H₄₃ at 1.752 g/cm³", "family": "covalent amorphous films", "design": {"base": "C", "second": "H", "second_percent": 43, "third": null, "third_percent": 0, "fourth": null, "fourth_percent": 0, "packing": 72}, "nominal_atomic_percent": {"C": 57.0, "H": 43.0}, "method": "One cell of this glass, which learned potentials quenched from the melt and DFT then relaxed. One cell's values scatter about the glass's. Springs hindered gas molecules from forming while it was hot, and where there is Si they also hinder any O from bonding to C or H. The density is an input. So fast a quench leaves far more dangling bonds than a real film has, and the composition may really crystallise or unmix. VASP then calculated the cells in r²SCAN+rVV10 at one k-point, without spin. A cell counts as relaxed if no force is over 0.15 eV/Å. A learned potential proposes how the ions follow a strain or a field, and directions in which it slides are pinned. That can leave one cell's modulus a fifth too high. The moduli are Voigt's averages, an upper bound. Neighbours are counted within 0.4 Å of the sum of their covalent radii but not across four-membered rings, and their means are over the atoms other than hydrogen. The mean bond length averages each kind of bond's median, and leaves out bonds to hydrogen. The formation energy is from the elements' crystals and molecules, whose runs had their own cutoff and k-meshes, with no correction. The electrons' responses are plain r²SCAN's. The spectrum is of independent electrons on a finer mesh, with the empty bands raised by HSE06's shift. The index is at 633 nm, from ε∞ in a finite field, with that spectrum's dispersion. A defect's absorption can pull a cell's index below √ε∞.", "check_against_measurements": {"summary": "Against measurements on deposited films, at their measured densities, this method's mean error, and its root-mean-square error in a change, were: Young's modulus 15% high and 31% (9 cases, and 4 with no value); index 31% high and 76% (10 cases, and 7 with no value); dielectric constant κ 4% low and 23% (13 cases, and 1 with no value). Over amorphous materials of all sorts, they were 1% high and 2% for 50 bond lengths, and 1% high and 13% for 53 coordination numbers. The index did no better than predicting no change. No formation energy or thermal conductivity was compared.", "properties": {"Young's modulus": {"bar": "missed, with an error in a change of 31%, against a bar of 22% and 143% for predicting no change", "least_change_taken_as_resolved": "37%"}, "dielectric constant κ": {"bar": "missed, with an error in a change of 23%, against a bar of 15% and 40% for predicting no change", "least_change_taken_as_resolved": "27%"}, "mean bond length": {"bar": "missed, with an error in a change of 2.7% among films, against a bar of 2% and 22% for predicting no change", "least_change_taken_as_resolved": "4%"}, "mean coordination number": {"bar": "missed, with an error in a change of 13% (15% among films), against a bar of 10% and 69% for predicting no change", "least_change_taken_as_resolved": "17%"}}, "failed": {"refractive index": "an error in a change of 76%, against a bar of 3.5% and 18% for predicting no change"}}, "atoms_in_the_cell": {"C": 82, "H": 62}, "density_g_per_cm3": 1.752, "youngs_modulus_gpa": 112.724, "mean_coordination": 3.39, "mean_bond_length_angstrom": 1.475, "formation_energy_ev_per_atom": 0.104, "pressure_gpa": 5.298, "bulk_modulus_gpa": 93.688, "shear_modulus_gpa": 43.373, "hse06_gap_between_levels_at_gamma_ev": 0.361, "failures": ["It gave no response to a field. Its gap in r²SCAN is under 0.25 eV, which is too narrow for a finite field."], "structure_from_the_learned_potential": {"cubic_cell_side_angstrom": 9.976, "positions_angstrom": {"C": [[5.323, 5.015, 9.43], [2.404, 5.745, 4.153], [8.418, 3.946, 2.697], [5.704, 1.139, 4.233], [4.721, 6.412, 9.366], [1.683, 6.967, 4.379], [9.585, 8.288, 5.165], [0.834, 9.355, 1.216], [8.927, 2.843, 9.142], [1.846, 3.995, 1.076], [2.386, 0.184, 4.557], [9.872, 2.054, 8.249], [5.618, 2.828, 8.657], [6.494, 0.422, 9.828], [6.391, 9.101, 2.81], [9.327, 7.768, 9.967], [6.039, 0.87, 5.597], [9.748, 4.619, 2.376], [5.225, 3.933, 0.692], [1.543, 9.603, 9.957], [6.574, 9.668, 6.176], [5.488, 3.317, 6.034], [0.368, 3.674, 1.245], [3.57, 0.346, 8.869], [1.768, 9.343, 7.467], [2.4, 4.411, 4.664], [2.16, 5.179, 0.248], [2.604, 0.647, 9.966], [5.195, 2.458, 3.898], [5.825, 1.984, 6.462], [5.477, 1.395, 1.985], [1.921, 9.408, 3.476], [6.47, 0.596, 8.421], [8.75, 8.44, 2.278], [2.722, 1.789, 7.118], [4.277, 3.76, 1.887], [7.437, 8.973, 1.754], [7.312, 9.326, 0.418], [2.201, 7.954, 3.495], [8.796, 2.946, 6.07], [2.835, 3.343, 1.695], [7.735, 8.548, 8.124], [8.798, 7.011, 2.964], [8.518, 2.465, 2.31], [1.198, 0.099, 2.456], [6.744, 5.372, 9.584], [5.989, 1.783, 7.826], [9.284, 1.761, 6.875], [9.495, 3.962, 9.974], [9.737, 8.562, 1.187], [1.944, 1.488, 4.796], [1.247, 8.948, 8.813], [8.092, 8.548, 9.442], [4.945, 2.563, 2.55], [0.77, 1.42, 2.676], [0.423, 7.716, 8.891], [5.275, 4.902, 4.046], [9.051, 6.36, 0.66], [5.263, 3.563, 4.693], [1.773, 4.585, 7.048], [5.858, 0.487, 3.026], [8.998, 5.198, 9.726], [3.314, 5.991, 3.086], [5.295, 4.132, 8.244], [4.456, 5.097, 2.75], [3.966, 6.868, 8.158], [5.321, 4.393, 6.926], [7.825, 5.291, 8.83], [2.295, 2.327, 5.956], [9.691, 6.121, 2.029], [5.534, 2.652, 0.021], [3.189, 7.329, 2.711], [2.12, 3.792, 5.845], [0.451, 7.052, 5.145], [6.883, 9.544, 7.543], [9.045, 7.067, 4.471], [5.051, 7.318, 0.302], [8.011, 6.341, 5.293], [2.952, 0.358, 7.497], [1.042, 2.014, 3.888], [9.919, 2.213, 1.704], [5.822, 1.418, 0.622]], "H": [[7.015, 6.771, 5.169], [0.737, 4.462, 7.374], [0.417, 6.454, 6.044], [8.37, 2.593, 5.134], [8.368, 2.157, 9.775], [5.55, 8.429, 2.595], [2.189, 6.109, 0.817], [6.826, 8.836, 5.537], [3.012, 2.486, 7.895], [7.942, 5.289, 5.037], [8.164, 4.055, 3.745], [9.947, 9.126, 4.594], [8.005, 3.493, 6.574], [3.75, 7.847, 1.96], [1.436, 5.272, 9.431], [6.322, 5.088, 3.796], [4.334, 1.082, 8.892], [5.088, 5.713, 2.119], [9.833, 1.597, 0.815], [7.787, 6.593, 2.876], [4.705, 8.336, 0.231], [1.102, 6.907, 9.139], [1.93, 5.641, 6.868], [3.567, 6.056, 7.575], [9.009, 9.161, 3.054], [9.593, 3.647, 5.832], [0.141, 1.102, 8.716], [4.033, 9.358, 9.035], [8.011, 6.52, 0.928], [3.144, 7.506, 8.468], [8.265, 6.384, 6.348], [2.804, 3.727, 3.93], [5.707, 7.111, 1.128], [0.006, 7.449, 7.923], [9.117, 8.58, 6.09], [0.73, 6.511, 2.081], [3.086, 9.67, 5.211], [0.833, 2.591, 8.155], [6.815, 8.733, 3.74], [7.751, 2.216, 1.585], [8.164, 3.275, 8.513], [6.918, 5.601, 0.642], [0.93, 9.736, 6.89], [2.203, 1.659, 9.869], [2.386, 4.299, 7.897], [3.119, 0.633, 0.953], [2.602, 2.44, 2.228], [6.134, 4.153, 1.258], [7.817, 5.029, 7.785], [3.724, 9.942, 6.826], [4.617, 7.47, 7.517], [8.177, 7.822, 7.468], [5.167, 5.38, 6.53], [0.597, 2.966, 4.1], [7.618, 4.423, 2.131], [0.437, 4.551, 3.233], [2.056, 8.444, 6.911], [3.135, 5.06, 9.779], [8.459, 1.07, 6.997], [4.991, 5.701, 4.727], [0.042, 1.233, 6.271], [8.34, 1.808, 3.159]]}}, "structure_relaxed_by_dft": {"cubic_cell_side_angstrom": 9.976, "positions_angstrom": {"C": [[5.302, 5.026, 9.46], [2.378, 5.728, 4.135], [8.409, 3.937, 2.688], [5.645, 1.145, 4.257], [4.719, 6.439, 9.416], [1.683, 6.961, 4.409], [9.567, 8.284, 5.18], [0.851, 9.326, 1.214], [8.932, 2.824, 9.126], [1.84, 4.003, 1.057], [2.386, 0.164, 4.57], [9.902, 2.063, 8.226], [5.621, 2.847, 8.668], [6.48, 0.425, 9.836], [6.423, 9.121, 2.851], [9.317, 7.769, 9.961], [5.996, 0.88, 5.609], [9.744, 4.612, 2.374], [5.227, 3.94, 0.703], [1.572, 9.567, 9.95], [6.514, 9.668, 6.186], [5.475, 3.338, 6.052], [0.363, 3.669, 1.238], [3.597, 0.353, 8.882], [1.806, 9.313, 7.462], [2.396, 4.394, 4.613], [2.146, 5.184, 0.214], [2.615, 0.634, 9.971], [5.136, 2.46, 3.917], [5.809, 2.009, 6.476], [5.458, 1.391, 1.994], [1.918, 9.396, 3.488], [6.468, 0.613, 8.43], [8.759, 8.449, 2.276], [2.75, 1.764, 7.115], [4.269, 3.767, 1.881], [7.444, 8.982, 1.763], [7.304, 9.334, 0.422], [2.201, 7.94, 3.527], [8.825, 2.97, 6.056], [2.829, 3.345, 1.668], [7.676, 8.531, 8.131], [8.789, 7.013, 2.968], [8.522, 2.45, 2.31], [1.213, 0.084, 2.454], [6.734, 5.381, 9.584], [5.994, 1.803, 7.838], [9.307, 1.769, 6.851], [9.481, 3.95, 9.967], [9.743, 8.554, 1.184], [1.964, 1.478, 4.791], [1.276, 8.919, 8.806], [8.072, 8.54, 9.447], [4.928, 2.566, 2.555], [0.786, 1.411, 2.669], [0.393, 7.714, 8.853], [5.249, 4.906, 4.051], [9.047, 6.359, 0.655], [5.21, 3.574, 4.7], [1.89, 4.589, 7.02], [5.838, 0.494, 3.036], [8.994, 5.187, 9.719], [3.3, 5.992, 3.041], [5.272, 4.147, 8.263], [4.452, 5.099, 2.732], [3.985, 6.913, 8.202], [5.308, 4.417, 6.938], [7.809, 5.271, 8.827], [2.334, 2.309, 5.946], [9.684, 6.12, 2.034], [5.53, 2.654, 0.033], [3.197, 7.327, 2.719], [2.188, 3.772, 5.824], [0.43, 7.04, 5.165], [6.852, 9.548, 7.554], [9.024, 7.061, 4.488], [5.058, 7.335, 0.362], [7.975, 6.337, 5.297], [2.992, 0.331, 7.501], [1.058, 2.004, 3.885], [9.926, 2.205, 1.697], [5.803, 1.416, 0.626]], "H": [[6.98, 6.784, 5.185], [0.862, 4.452, 7.374], [0.403, 6.451, 6.078], [8.369, 2.628, 5.124], [8.39, 2.115, 9.754], [5.609, 8.394, 2.699], [2.123, 6.134, 0.752], [6.717, 8.813, 5.556], [3.006, 2.465, 7.906], [7.898, 5.284, 5.028], [8.145, 4.054, 3.737], [9.93, 9.114, 4.59], [8.054, 3.531, 6.585], [3.776, 7.875, 1.998], [1.441, 5.228, 9.37], [6.304, 5.07, 3.819], [4.33, 1.123, 8.89], [5.105, 5.706, 2.114], [9.84, 1.588, 0.805], [7.771, 6.602, 2.872], [4.738, 8.365, 0.292], [1.036, 6.85, 9.013], [2.027, 5.644, 6.796], [3.55, 6.106, 7.635], [9.01, 9.18, 3.052], [9.63, 3.666, 5.803], [0.204, 1.114, 8.687], [4.1, 9.385, 9.064], [8.01, 6.513, 0.935], [3.19, 7.586, 8.513], [8.232, 6.36, 6.356], [2.749, 3.714, 3.847], [5.687, 7.109, 1.207], [9.901, 7.538, 7.884], [9.107, 8.6, 6.106], [0.727, 6.507, 2.082], [3.058, 9.637, 5.244], [0.848, 2.628, 8.126], [6.906, 8.812, 3.778], [7.755, 2.194, 1.585], [8.157, 3.239, 8.495], [6.896, 5.638, 0.64], [0.971, 9.728, 6.889], [2.195, 1.642, 9.866], [2.539, 4.318, 7.854], [3.12, 0.634, 0.967], [2.595, 2.435, 2.196], [6.146, 4.137, 1.267], [7.794, 4.998, 7.782], [3.777, 9.91, 6.846], [4.654, 7.475, 7.535], [8.079, 7.777, 7.475], [5.134, 5.404, 6.54], [0.609, 2.959, 4.095], [7.614, 4.416, 2.112], [0.427, 4.536, 3.24], [2.084, 8.413, 6.896], [3.136, 5.075, 9.777], [8.471, 1.084, 6.975], [4.965, 5.712, 4.729], [0.058, 1.231, 6.243], [8.359, 1.799, 3.174]]}}, "run_times": ["melt and quenches on learned NEPs in LAMMPS, and an anneal on PET-MAD-S 1.6, 6 runs (144 to 145 atoms): 8,722 to 12,183 s each on 4 vCPUs (AMD EPYC).", "r²SCAN+rVV10 relaxation in VASP, 6 runs (144 to 145 atoms): 412 to 613 s each on 16 vCPUs (Intel Xeon).", "r²SCAN response to a field in VASP, with no result, 3 runs: 65 to 76 s each on 16 vCPUs (AMD EPYC).", "r²SCAN+rVV10 elastic constants in VASP, 6 runs (144 to 145 atoms): 716 to 1,958 s each on 16 vCPUs (AMD EPYC, Intel Xeon).", "HSE06 levels in VASP, 4 runs (144 atoms): 123 to 613 s each on 16 vCPUs (AMD EPYC, Intel Xeon).", "r²SCAN optical spectrum in VASP, 4 runs (144 atoms): 436 to 623 s each on 16 vCPUs (AMD EPYC, Intel Xeon).", "r²SCAN response to a field in VASP (144 atoms): 1,481 s on 16 vCPUs (Intel Xeon).", "r²SCAN+rVV10 force constants in VASP (144 atoms): 812 s on 16 vCPUs (AMD EPYC)."]}